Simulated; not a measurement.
{"molecule": "ZnEt", "what": "The cross section and rate for the ionisation of ethylzinc by electrons, with its polarisability, in the gas", "formula": "C2H5Zn", "ligands": {"Et": "ethyl"}, "about": "Each species is calculated as one molecule in vacuum, in its lowest form found. Molecules are chosen to fill series, and some have never been made.", "series": ["The ions of MEt, in the gas", "The ions of ZnX, in the gas"], "method": {"structure": "The lowest form found of the neutral, a doublet, from starts that the learned potential OrbMol-v2 proposed. It was relaxed in ωB97X-D3(BJ), in PySCF.", "cross_section": "The binary-encounter-Bethe (BEB) model of Kim and Rudd (Phys. Rev. A 50, 3954), a formula with no fitted constant, on the binding and kinetic energies of Hartree–Fock orbitals from PySCF 2.15.1. Those are in def2-TZVP. The level with the largest share (98%) of the orbital that ωB97X-D3(BJ)'s ion lacks is moved to ωB97M-V's vertical ionisation energy, as is any that lies above that, and the others keep Hartree–Fock's energies, which are often too deep. The rates depend strongly on those levels, so they're rougher than the peak. It's the total over all the ions that a collision gives, but leaves out excitation followed by autoionisation. Orbitals of like energies are listed together. Atoms beyond Ne have that basis uncontracted, and SBKJC core potentials, after Huo and Kim (Chem. Phys. Lett. 319, 576). Ionisation from those cores is left out.", "on_G₀W₀'s_levels": "The same sum, on ωB97X-D3(BJ)'s orbitals in that basis, with their binding energies from PySCF's G₀W₀ (density-fitted, by analytic continuation), and with no level moved. Each estimates a band of the photoelectron spectrum, without spin–orbit coupling, though beyond about 20 eV a real band often breaks up into satellites. Levels that DFT puts deeper than 40 eV only keep DFT's energies, and are marked so. A level's make-up is Löwdin's, in the free atoms' orbitals. Each spin has levels of its own, which only roughly stand for the ion's multiplets.", "dipole_and_polarisability": "ωB97M-V without its VV10 term, in PySCF, with all electrons in x2c-TZVPPall and diffuse functions. The polarisability is the electronic part alone, from the dipole in small static fields."}, "checks_against_measurements": ["On 13 measured peak cross sections of main-group molecules (etchants, CO2 and halides of Si, Ga, Ge and Sn), BEB on Hartree–Fock's levels is off by a mean of 1.54 Å² (20.6%), and it misses the limits that were set beforehand (20% in values, 50% in their differences, and 85% of those with the right sign). Its mean signed error is -9.8%, and its largest is 3.71 Å². Its differences between related molecules are 38% off, and 10 of the 11 that are clearly not zero have the right sign. On those 13, BEB on G₀W₀'s levels is off by 22.7%, and misses the limits too. On 7 more (alcohols, oxides of nitrogen and C2H2), which are too few to judge, the two are off by 12.5% and 20.6%, or 16.1% and 19.5% with a rough value for SiMe4.", "The rates, and the cross sections away from the peak, aren't checked.", "On 240 measured photoelectron bands up to 20 eV, of 50 small closed-shell molecules with no metal (matched in order), G₀W₀ is off by a mean of 0.24 eV (1.6%) and at most 1.0 eV, which passes the limit of 3% that was set beforehand. On 58 measured first bands of closed shells, many with heavy atoms, G₀W₀ is off by a mean of 0.15 eV (1.3%) and at most 0.5 eV, which passes the limit of 3% that was set beforehand. Radicals' aren't checked.", "On 16 measured polarisabilities (of hydrides, halides, three metallocenes and OsO4), ωB97M-V is off by a mean of 0.31 Å³ (3.6%), which passes the limit of 6% that was set beforehand, as do its trends. It had no case like this one, so this counts as unchecked."], "vertical_ionisation_energy_eV": {"ωB97M-V": 7.05, "PBE0-D3(BJ)": 7.08, "r²SCAN-D4": 7.2, "B2GP-PLYP-D3(BJ)": 7.02, "CCSD(T)": 7.05}, "Hartree–Fock_orbitals_[binding_eV,kinetic_eV,electrons]": [[7.3, 18.9, 1, "moved to the ionisation energy"], [9.3, 24.4, 1], [11.0, 29.6, 1], [13.1, 28.7, 2], [13.7, 33.3, 2], [15.3, 27.1, 2], [16.1, 26.2, 2], [20.8, 258.8, 2], [21.2, 300.7, 8], [22.2, 74.3, 1], [22.7, 66.2, 1], [27.2, 35.5, 2], [105.8, 151.1, 6], [158.0, 79.2, 2], [305.0, 435.9, 4]], "BEB_cross_section_Å²": {"8 eV": 0.2, "10 eV": 0.679, "12 eV": 1.26, "15 eV": 2.25, "20 eV": 4.15, "30 eV": 6.76, "50 eV": 8.77, "70 eV": 9.11, "100 eV": 8.8, "200 eV": 7.1, "500 eV": 4.39, "1000 eV": 2.77}, "its_peak": {"eV": 70, "Å²": 9.11}, "BEB_rate_coefficient_for_Maxwellian_electrons_m³_per_s": {"kT = 2 eV": {"value": 7.6e-16, "with_the_methods'_highest_and_lowest_ionisation_energies": [7e-16, 7.7e-16]}, "kT = 3 eV": {"value": 3.9e-15, "with_the_methods'_highest_and_lowest_ionisation_energies": [3.7e-15, 3.9e-15]}, "kT = 5 eV": {"value": 1.8e-14, "with_the_methods'_highest_and_lowest_ionisation_energies": [1.7e-14, 1.8e-14]}, "kT = 10 eV": {"value": 7.4e-14, "with_the_methods'_highest_and_lowest_ionisation_energies": [7.3e-14, 7.4e-14]}}, "on_G₀W₀'s_levels": {"G₀W₀_levels_[binding_eV,kinetic_eV,electrons,make-up]": [[7.1, 25.2, 1, "51% Zn 4s, 30% C 2p"], [9.6, 26.5, 1, "48% C 2p, 40% Zn 4s"], [10.5, 31.0, 1, "46% C 2p, 38% Zn 4s"], [12.5, 31.3, 2, "51% C 2p, 46% H 1s"], [12.9, 37.7, 2, "76% C 2p"], [14.3, 37.1, 1, "62% C 2p, 29% H 1s"], [14.5, 42.4, 1, "62% C 2p, 27% H 1s"], [15.1, 47.7, 2, "59% C 2p, 29% H 1s"], [16.5, 288.8, 6, "95% Zn 3d"], [16.6, 297.0, 4, "98% Zn 3d"], [20.0, 38.4, 2, "38% C 2s, 36% H 1s"], [23.8, 35.8, 2, "62% C 2s, 30% H 1s"], [89.9, 150.5, 6, "100% Zn 3p", "DFT's"], [137.2, 78.8, 2, "100% Zn 3s", "DFT's"], [279.2, 435.5, 4, "99% C 1s", "DFT's"]], "BEB_cross_section_Å²": {"8 eV": 0.162, "10 eV": 0.546, "12 eV": 1.09, "15 eV": 2.18, "20 eV": 4.23, "30 eV": 7.1, "50 eV": 9.32, "70 eV": 9.77, "100 eV": 9.54, "200 eV": 7.84, "500 eV": 4.93, "1000 eV": 3.13}, "its_peak": {"eV": 73, "Å²": 9.78}, "BEB_rate_coefficient_for_Maxwellian_electrons_m³_per_s": {"kT = 2 eV": 6.7e-16, "kT = 3 eV": 3.6e-15, "kT = 5 eV": 1.8e-14, "kT = 10 eV": 7.6e-14}, "agreement": "Its first level, at 7.08 eV, is within 1% of ωB97M-V's vertical ionisation energy. Its peak is 7% above that on Hartree–Fock's levels, and its rate at kT = 3 eV is 7% below theirs."}, "in_ωB97M-V": {"dipole_moment_D": 0.44, "mean_polarisability_Å³": 10.4}, "atoms_in_ωB97X-D3(BJ)_Å": "Zn 0.000 0.000 0.000; C 0.832 0.692 -2.800; C 0.672 1.319 -1.415; H -0.115 0.298 -3.179; H 1.548 -0.135 -2.791; H 1.193 1.424 -3.532; H -0.048 2.143 -1.424; H 1.621 1.710 -1.035", "run_times": ["ωB97X-D3(BJ) relaxations of a neutral species, with its vibrations, and its single points in four functionals and with spin–orbit coupling, and its ions at that structure, its Hartree–Fock orbitals and its dipole in small fields, in PySCF (8 atoms): 443 s on 4 vCPUs (AMD EPYC).", "ωB97X-D3(BJ) single points of a neutral and its cation, with the neutral's Hartree–Fock orbitals and G0W0 levels, in PySCF (8 atoms): 34 s on 4 vCPUs (AMD EPYC)."]}